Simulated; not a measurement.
{"formula": "BaCa4Ag2", "space_group": "P2_1/m", "property": "orbital make-up of the electronic states", "method": {"name": "r²SCAN, with Löwdin's projections of the states", "program": "our DFT code", "known_error": "In our tests on 61 crystals, our DFT code and VASP agreed within 0.05 eV on a centre and 1 point on a share nine times in ten, but another choice of orbitals often changes a share by 10 to 60% of itself, and typically moves a centre by 0.1 eV, or by 0.3 for an early metal's d and 0.7 for a metal's p."}, "notes": ["Our DFT code projects the states on free atoms' orbitals, made orthogonal by Löwdin's method, and our own script averages over energy, so counts and shares are approximate.", "A shell's centre is the mean energy of the middle 80% of its filled states, over all its element's atoms, and its marks are the means around their 10% and 90% points. Its count includes its share of the bonds, so a formally empty shell has one too.", "Energies are from the Fermi level, and states are counted down to −12 eV, or −17 for Ba 5p. A shell may have gaps between its marks, so its centre is a mean and needn't be a level. Weight in a distant band can pull a mark far out, and the centre too.", "Densities of states are of both spins, and are converged to about 5%, except beside narrow peaks and in dips. Those at the Fermi level are averaged over about 0.1 eV, so beside a steep edge they take in its tail.", "The rest of the states lies in shells that aren't named, such as most elements' outer s, or in no orbital, as between the atoms. Most metals' empty p shells aren't projected on, so their neighbours' counts and shares take in part of that weight.", "The empty d shells of Ba and Ca are projected on for the shares, and not for the counts.", "The d shells of Ba and Ca are wide enough to take in part of the neighbours' states, so their weight at the Fermi level can be too high.", "These states are calculated without spin–orbit coupling, which would split Ba 5p."], "caution": "The crystal's structure or ground state is in some doubt; see the notes after the results.", "values": {"filled_shells": {"Ba 5p": {"electrons_per_atom": 6.0, "centre_eV": -14.53, "lower_mark_eV": -14.6, "upper_mark_eV": -14.4}, "Ag 4d": {"electrons_per_atom": 9.9, "centre_eV": -5.02, "lower_mark_eV": -5.2, "upper_mark_eV": -4.9}}, "states_at_the_fermi_level_per_eV_per_atom": 0.85, "mean_states_per_eV_per_atom_in_ranges_from_the_fermi_level": {"−1.5 to 0 eV": 0.57, "−0.3 to 0 eV": 0.74, "0 to 0.3 eV": 0.99, "0 to 1.5 eV": 1.28}, "shares_at_the_fermi_level_percent": {"Ca 3d": 42, "Ba 5d": 20, "Ag 4d": 1, "the rest": 37}, "states_at_the_fermi_level_per_eV_per_atom_of_its_element": {"Ba 5d": 1.17, "Ca 3d": 0.63, "Ag 4d": 0.032}}, "structure": {"cell": {"a": 8.488, "b": 6.994, "c": 9.113, "beta": 112.31}, "sites": [["Ba", "2e", 0.0051, 0.25, 0.3489], ["Ca", "2e", 0.3464, 0.25, 0.7711], ["Ca", "2e", 0.6052, 0.25, 0.4839], ["Ca", "4f", 0.2446, 0.0004, 0.0814], ["Ag", "2e", 0.5826, 0.25, 0.127], ["Ag", "2e", 0.9829, 0.25, 0.7841]], "relaxed_in": "r²SCAN", "starting_structure": "a calculated one from the Alexandria database"}, "ground_state": {"method": "r²SCAN", "program": "our DFT code", "energy_above_hull_meV_per_atom": 47, "magnetic_order": "ferromagnetic", "kind_of_order_is_decided_in_this_method": false}, "notes_on_the_results": {"notes": ["Within 1.5 eV of the Fermi level the density of states, per eV and atom and averaged over about 0.1 eV, is highest (1.55) at +1.10 eV. Within 1.5 eV of the Fermi level it is lowest (0.48) at −0.95 eV.", "The remaining notes are on the crystal's structure and ground state.", "The magnetic order is undecided, since no order with opposed spins was tried. DFT often gives a metal weak moments that the real one lacks, so this one's may not be real."]}, "run_times": {"this_property": ["Our DFT code, r²SCAN single point with density of states, 2 runs (14 atoms, 5×5×5 k-mesh, 720-point k-mesh for the density of states, spin-polarised): 5.2 to 7.1 min each on 16 vCPUs (Intel Xeon).", "Of these, the runs added for the analysis of the shells (methods run: r²SCAN) used 84 vCPU-minutes.", "Of these, the runs added for the analysis of the Fermi level (methods run: r²SCAN) used 1.9 vCPU-hours.", "A calculation may also rest on runs that weren't added for it."]}}